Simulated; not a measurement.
{"formula": "KNi2Te3", "space_group": "P-3m1", "property": "orbital make-up of the electronic states", "method": {"name": "r²SCAN+rVV10, with Löwdin's projections of the states", "program": "our DFT code", "known_error": "In our tests on 61 crystals, our DFT code and VASP agreed within 0.05 eV on a centre and 1 point on a share nine times in ten, but another choice of orbitals often changes a share by 10 to 60% of itself, and typically moves a centre by 0.1 eV, or by 0.3 for an early metal's d and 0.7 for a metal's p."}, "notes": ["Our DFT code projects the states on free atoms' orbitals, made orthogonal by Löwdin's method, and our own script averages over energy, so counts and shares are approximate.", "A shell's centre is the mean energy of the middle 80% of its filled states, over all its element's atoms, and its marks are the means around their 10% and 90% points. Its count includes its share of the bonds, so a formally empty shell has one too.", "Energies are from the valence-band top, and states are counted down to −12 eV, or −17 for K 3p, Te 5s and Te 5p. A shell may have gaps between its marks, so its centre is a mean and needn't be a level. Weight in a distant band can pull a mark far out, and the centre too.", "The shares of the highest filled and the lowest empty state are means over any states that are degenerate with them. Those within 0.3 eV can differ, since a flatter band nearby can outweigh that state.", "The rest of the states lies in shells that aren't named, such as most elements' outer s, or in no orbital, as between the atoms. Most metals' empty p shells aren't projected on, so their neighbours' counts and shares take in part of that weight.", "These states are calculated without spin–orbit coupling, which would split Te 5p.", "The remaining notes are on the crystal's structure and ground state.", "Without spin–orbit coupling, a narrow gap in r²SCAN+rVV10 of a compound of Sb, Te, Hg or Tl can be too wide as well as too narrow."], "caution": "The crystal's structure or ground state is in some doubt; see the notes after the results.", "structure": {"cell": {"a": 7.554, "c": 6.596}, "sites": [["K", "2d", "1/3", "2/3", 0.3622], ["Ni", "1a", 0, 0, 0], ["Ni", "3e", 0.5, 0, 0], ["Te", "6i", 0.1709, 0.8291, 0.8093]], "relaxed_in": "r²SCAN+rVV10", "starting_structure": "a calculated one from the Alexandria database"}, "values": {"filled_shells": {"K 3p": {"electrons_per_atom": 6.0, "centre_eV": -14.75, "lower_mark_eV": -14.8, "upper_mark_eV": -14.7}, "Ni 3d": {"electrons_per_atom": 8.9, "centre_eV": -1.82, "lower_mark_eV": -3.6, "upper_mark_eV": -0.8}, "Te 5s": {"electrons_per_atom": 1.8, "centre_eV": -11.55, "lower_mark_eV": -12.8, "upper_mark_eV": -8.4}, "Te 5p": {"electrons_per_atom": 4.4, "centre_eV": -3.23, "lower_mark_eV": -5.3, "upper_mark_eV": -0.8}}, "shares_within_0.3_eV_of_the_valence_band_top_percent": {"Te 5p": 66, "Ni 3d": 27, "Te 5s": 1, "the rest": 5}, "shares_within_0.3_eV_of_the_conduction_band_bottom_percent": {"Te 5p": 52, "Ni 3d": 35, "Te 5s": 4, "the rest": 9}, "shares_of_the_highest_filled_state_percent": {"Te 5p": 75, "Ni 3d": 20, "Te 5s": 1, "the rest": 4}, "shares_of_the_lowest_empty_state_percent": {"Te 5p": 47, "Ni 3d": 39, "Te 5s": 4, "the rest": 10}}, "ground_state": {"method": "r²SCAN+rVV10", "program": "our DFT code", "energy_above_hull_meV_per_atom": 56, "magnetic_order": "none"}, "notes_on_the_results": {"notes": ["The highest energy at which K 3p holds most of the states is −14.70 eV, and the next band begins 1.30 eV above that.", "The remaining notes are on the crystal's structure and ground state.", "Another structure of this formula, one from Alexandria in space group R-3m, lies 8 meV per atom below the crystal."]}, "run_times": {"this_property": ["Our DFT code, r²SCAN+rVV10 single point with density of states (12 atoms, 5×5×5 k-mesh, 9×9×9 k-mesh for the density of states): 43 s on 16 vCPUs (Intel Xeon)."]}}